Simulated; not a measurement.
{"formula": "Bi2NpO6", "space_group": "Pnnm", "property": "Mössbauer parameters", "of": {"nucleus": "237Np"}, "method": {"name": "r²SCAN", "program": "dft", "known_error": "In our tests its isomer shifts missed 6 measured ones by 6 mm/s on average, of a range of 92."}, "notes": ["The parameters are for atoms at rest. They are calculated with harder PAW data than usual. Velocities are for the γ ray of 59.54 keV. They are calculated without the U, on the structure and in the magnetic order that r²SCAN+U gave. The coupling is eQVzz, for the ground level's tabulated quadrupole moment Q of +3886 mb (Stone, IAEA, INDC(NDS)-0833, 2021).", "The isomer shift is against NpAl₂, from the density at the nucleus by a straight line that is fitted to the measured shifts of 6 sites. So few sites, of which only one is in a metal, make the known error itself unsure. The one of Np(VI) was missed by 16 mm/s when it was left out of the fit. We haven't compared this nucleus's calculated couplings with measured ones.", "Spin–orbit coupling is left out, which can move the gradients at and beside Bi and Np. In our tests it moved some heavy elements' by next to nothing, and Bi's in Bi₂Se₃ by over half.", "The gradients are those of the magnetic state, whose order, uneven filling of the orbitals or slight distortion can give a site a gradient or an asymmetry that the structure's symmetry forbids.", "The remaining notes are on the crystal's structure and ground state.", "The ground state's moments on neptunium are the spins alone, without the orbital moments that spin–orbit coupling brings. The real moments on neptunium, and their order, may be quite different, or they may vanish.", "With spin–orbit coupling a gap in r²SCAN+U is usually too narrow, so it needn't be nearer the real one than the gap without.", "r²SCAN+U can choose the wrong magnetic order, or give one to a crystal that really has none."], "caution": "The crystal's structure or ground state is in some doubt; see the notes after the results.", "structure": {"cell": {"a": 4.95, "b": 6.065, "c": 10.183}, "sites": [["Bi", "4e", 0, 0, 0.203], ["Np", "2c", 0, 0.5, 0], ["O", "4g", 0.2126, 0.2505, 0], ["O", "8h", 0.231, 0.659, 0.1611]], "relaxed_in": "r²SCAN+U (U = 1 eV on Np)", "starting_structure": "a calculated one from the Open Quantum Materials Database"}, "values": {"sites": {"Np": {"isomer_shift_mm_per_s": -57, "quadrupole_coupling_mm_per_s": null}}}, "ground_state": {"method": "r²SCAN+U", "program": "dft", "energy_above_hull_meV_per_atom": 65, "magnetic_order": "ferromagnetic", "kind_of_order_is_decided_in_this_method": false}, "notes_on_the_results": {"notes": ["At Np the calculation gives a quadrupole coupling eQVzz of +168.36 mm/s, from Vzz = +86.0 towards a neighbouring O and η = 0.49, with Vzz in 10²¹ V/m².", "No quadrupole coupling is given as a value, since the f shell may be partly filled, and this calculation can't be relied on for which of its orbitals are filled.", "No hyperfine field is given, since at Np it usually comes mostly from the 5f electrons' orbital moment, which needs spin–orbit coupling.", "The remaining notes are on the crystal's structure and ground state.", "The crystal lies 65 meV per atom above another structure of this formula, one built by analogy with a form of Bi₂MoO₆, in space group Pca2_1.", "The magnetic order is undecided, since the lowest states are too close to rank with confidence.", "The gap depends on the order: in r²SCAN+U and on the same k-points, another state, with opposed spins and no net moment, has a gap that is 0.10 eV wider.", "The electrons with a U may settle in several states, and this is the lowest that a search found in this cell."]}, "run_times": {"this_property": ["r²SCAN single point (18 atoms, 36 k-points, spin-polarised): 19 s on 4 vCPUs (AMD EPYC).", "r²SCAN single point (18 atoms, 120 k-points, spin-polarised): 29 s on 16 vCPUs (Intel Xeon).", "r²SCAN single point with electric field gradients (18 atoms, 120 k-points, spin-polarised, 800 eV cutoff): 56 s on 16 vCPUs (Intel Xeon).", "Together these used 24 vCPU-minutes."]}}